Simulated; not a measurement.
{"formula": "Hf3Mn2Ga", "space_group": "P4/mmm", "property": "optical response and colour of a metal", "method": {"name": "r²SCAN", "program": "dft", "known_error": "In our tests on 21 metals, its reflectance near 633 nm missed the measured one by 4 percentage points in the median, but by 19 to 28 in copper, TiN and AuAl₂, and in an earlier test by 38 in VN."}, "notes": ["The spectrum is that of independent particles, without local fields or spin–orbit coupling. The free electrons' damping isn't calculated, but taken as 0.1 eV. The transitions between bands are smeared by 0.1 eV, and their lifetimes, which would smooth peaks and dips, are left out.", "A reflectance is a flat surface's at normal incidence, and the colour is that of its mirror reflection in daylight. They and ε are means over polarisations. The film is free-standing and has that mean ε, and the sunlight is AM1.5G. The sphere is far smaller than the wavelength, and a value for a range is a mean over photon energy.", "The lowest plasmon is taken as the first energy at which ε₁ rises through zero with an ε₂ under 2, or under 5 if that zero is sharp. The strongest peak of energy loss can lie far higher. Over 8 eV ε₁ often grazes zero, so the plasmon can be many eV wide, and another zero could have counted. Its energy hasn't been tested against measurement."], "values": {"unscreened_plasma_energy_of_free_electrons_eV": 3.38, "least_unscreened_plasma_energy_over_polarisations_eV": 2.16, "polarisation_of_plasmon_and_onset": "across c", "lowest_plasmon_eV": 15.83, "interband_onset_eV": null, "reflectance_percent": {"450 nm": 56, "550 nm": 54, "633 nm": 54, "650 nm": 54}, "permittivity_at_633_nm": {"ε1": 16, "ε2": 27}, "interband_ε2": {"0.5 eV": 28, "0.75 eV": 26, "1 eV": 14, "1.25 eV": 13, "1.5 eV": 17, "2 eV": 26, "3 eV": 25, "5 eV": 11}, "colour_CIELAB": {"L*": 78, "a*": 0, "b*": -2, "C*": 2}, "sunlight_absorbed_by_an_opaque_piece_percent": 48, "daylight_through_a_10_nm_film_percent": 16, "width_of_hyperbolic_range_eV": 0.0, "absorption_of_a_small_sphere_in_water_um2_per_um3": {"400 to 700 nm": 7.9, "700 to 1350 nm": 3.3}, "mean_interband_ε2_from_800_to_2500_nm": 18}, "structure": {"cell": {"a": 3.22, "c": 9.54}, "sites": [["Hf", "1a", 0, 0, 0], ["Hf", "2g", 0, 0, 0.3174], ["Mn", "2h", 0.5, 0.5, 0.1711], ["Ga", "1d", 0.5, 0.5, 0.5]], "relaxed_in": "r²SCAN", "starting_structure": "a guess, made by putting other elements into a known structure and scaling its cell"}, "ground_state": {"method": "r²SCAN", "program": "dft", "energy_above_hull_meV_per_atom": 142, "magnetic_order": "none"}, "notes_on_the_results": {"notes": ["The free electrons' plasma energy is 3.38 eV (3.8 across c and 2.2 along c). The plasmon is given for light polarised across c, where the crystal conducts best. That polarisation's ε₁ first rises through zero at 0.83 eV, but with an ε₂ of 16 that is too damped to count as a plasmon. The lowest zero that is sharp, or has little loss, is the plasmon at 15.83 eV.", "Up to 8 eV, the mean ε₂ of the transitions between bands has local peaks of 28 at 0.5 eV and 28 at 2.6 eV. For light polarised across c, the ε₂ of the transitions between bands is already over 1 at 0.3 eV, the lowest energy that is looked at, so no onset is given. A clear window, in which it stays under 1 just above the plasmon, is looked for only where the plasmon lies under 5 eV.", "At 633 nm, depending on the polarisation, it reflects 55% across c and 51% along c, a contrast of 4 points.", "Between 0.5 and 5 eV, a small sphere of it in water absorbs with its most prominent peak at 0.88 eV, where its cross-section for each volume is 4.5 μm² per μm³ and ε is 3.1 + 14i for the polarisation that absorbs most. By 5 eV that cross-section has risen further, to 49. The sphere's plasmon needs ε₁ near −3.5 and a small ε₂.", "From 0.3 eV, the lowest energy that is looked at, to 0.83 eV, ε₁ is negative for one polarisation and positive for another, and that is the widest of several such stretches. But to count as hyperbolic it has to be larger in size than ε₂ in both, and no such range is 0.05 eV wide. Within that stretch it comes nearest at 0.40 eV, where ε is −52 + 52i across c and 27 + 27i along c."]}, "run_times": {"this_property": ["r²SCAN single point with independent-particle optics (6 atoms, 588 k-points, 147-point k-mesh for the optics, 117 bands, k·p interpolation between the k-points): 58 s on 4 vCPUs (AMD EPYC)."]}}